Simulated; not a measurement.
{"material": "amorphous Hf₅₄Zr₄₆ oxide", "family": "optical oxide films and glasses", "design": {"base": "Zr", "second": "Hf", "second_percent": 54, "third": null, "third_percent": 0, "fourth": null, "fourth_percent": 0}, "nominal_atomic_percent": {"Hf": 18.0, "O": 66.67, "Zr": 15.33}, "method": "One cell of this glass, which learned potentials quenched from the melt and DFT then relaxed. One cell's values scatter about the glass's. Springs kept the hot anions from pairing. So fast a quench leaves more disorder than a real glass has, and the composition may really crystallise or unmix. VASP then calculated the cells in r²SCAN+rVV10 at one k-point, without spin. A cell counts as relaxed if no force is over 0.15 eV/Å. A learned potential proposes how the ions follow a strain or a field, and directions in which it slides are pinned. That can leave one cell's modulus a fifth too high. The moduli are Voigt's averages, an upper bound. Neighbours are counted within 1.32 times the cation's usual distance to its three nearest anions, and their means are over the cations. The mean bond length averages each kind of bond's median. The formation energy is from the elements' crystals and molecules, whose runs had their own cutoff and k-meshes, with no correction. The electrons' responses are plain r²SCAN's. The spectrum is of independent electrons on a finer mesh, with the empty bands raised by HSE06's shift. Tauc's line is fitted where α is 30,000 to 200,000 per cm, and no gap is given where it ends well below the cells' lowest transitions. The index is at 633 nm, from ε∞ in a finite field, with that spectrum's dispersion.", "check_against_measurements": {"summary": "Against measurements on dense films and bulk glasses of oxides and oxynitrides, this method's mean error, and its root-mean-square error in a change, were: density 1% low and 5% (45 cases); Young's modulus 18% low and 21% (29 cases); index 1% high and 3% (34 cases); dielectric constant κ 3% low and 37% (76 cases); Tauc gap 13% low and 23% (31 cases, and 1 with no value). Over amorphous materials of all sorts, they were 1% high and 2% for 50 bond lengths, and 1% high and 13% for 53 coordination numbers. No formation energy or thermal conductivity was compared.", "properties": {"density": {"bar": "met", "least_change_taken_as_resolved": "12%"}, "Young's modulus": {"bar": "missed, with an error in a change of 21% (23% among films), against a bar of 11% and 64% for predicting no change", "least_change_taken_as_resolved": "26%"}, "refractive index": {"bar": "missed, with an error in a change of 4.1% among films, against a bar of 3.5% and 19% for predicting no change", "least_change_taken_as_resolved": "7%"}, "dielectric constant κ": {"bar": "missed, with an error in a change of 37% (45% among films), against a bar of 15% and 90% for predicting no change", "least_change_taken_as_resolved": "57%"}, "Tauc gap": {"bar": "missed, with an error in a change of 23%, against a bar of 9% and 39% for predicting no change", "least_change_taken_as_resolved": "26%"}, "mean bond length": {"bar": "missed, with an error in a change of 2.7% among films, against a bar of 2% and 22% for predicting no change", "least_change_taken_as_resolved": "4%"}, "mean coordination number": {"bar": "missed, with an error in a change of 13% (15% among films), against a bar of 10% and 69% for predicting no change", "least_change_taken_as_resolved": "17%"}}}, "known_limit": "In the comparison with measurements, five of nine films with much La or Zr had a calculated κ of 1.6 to 1.8 times the measured one, though two of LaLuO₃ had a third too little. So a rise in κ that comes from adding either may not be real.", "atoms_in_the_cell": {"Hf": 18, "O": 66, "Zr": 15}, "density_g_per_cm3": 7.642, "youngs_modulus_gpa": 143.239, "mean_coordination": 6.424, "mean_bond_length_angstrom": 2.125, "formation_energy_ev_per_atom": -3.689, "static_dielectric_constant": 20.57, "refractive_index": 2.135, "tauc_gap_ev": 5.146, "bulk_modulus_gpa": 115.062, "shear_modulus_gpa": 55.411, "electronic_dielectric_constant": 4.412, "hse06_gap_between_levels_at_gamma_ev": 5.045, "failures": [], "structure_from_the_learned_potential": {"cubic_cell_side_angstrom": 10.729, "positions_angstrom": {"Hf": [[2.284, 10.646, 2.301], [6.375, 4.084, 8.711], [4.13, 7.241, 8.137], [2.828, 7.836, 3.893], [4.047, 5.171, 0.104], [9.093, 9.5, 4.611], [2.018, 3.191, 1.772], [7.23, 7.231, 8.825], [0.179, 8.855, 0.177], [8.654, 4.393, 0.446], [4.543, 2.273, 3.303], [5.399, 5.344, 2.887], [9.272, 5.253, 6.703], [9.463, 10.187, 8.258], [6.22, 7.517, 5.622], [5.554, 9.845, 3.36], [8.032, 7.057, 2.309], [7.792, 1.883, 3.144]], "O": [[2.081, 3.805, 8.554], [0.411, 6.976, 10.534], [9.556, 5.783, 1.793], [6.216, 2.042, 7.808], [2.364, 9.664, 0.208], [5.428, 5.978, 9.101], [10.305, 4.323, 9.82], [5.39, 3.867, 4.314], [3.751, 0.474, 3.865], [3.749, 9.029, 2.385], [0.396, 9.987, 1.821], [7.067, 5.362, 1.536], [9.575, 1.439, 8.291], [5.949, 8.434, 7.521], [6.769, 6.498, 3.935], [4.073, 4.115, 1.861], [7.174, 9.209, 4.827], [4.256, 0.936, 9.522], [3.435, 1.608, 1.575], [7.647, 4.079, 7.142], [3.215, 6.873, 10.035], [9.027, 8.28, 0.958], [6.176, 0.94, 3.958], [4.222, 9.068, 9.11], [4.677, 8.627, 4.721], [2.75, 3.138, 3.793], [3.512, 2.379, 6.027], [1.627, 7.239, 2.43], [0.68, 2.077, 0.128], [9.413, 7.747, 3.706], [4.098, 0.294, 7.165], [9.206, 0.362, 3.491], [7.759, 6.743, 6.821], [7.33, 3.057, 10.25], [4.671, 6.43, 6.356], [7.913, 0.674, 1.414], [10.205, 3.45, 6.965], [9.951, 5.143, 4.886], [3.819, 6.018, 3.991], [7.793, 0.048, 7.037], [10.039, 9.323, 6.411], [1.003, 1.557, 2.613], [0.595, 9.313, 8.841], [1.809, 4.59, 5.796], [6.839, 0.245, 9.714], [8.483, 2.461, 4.944], [6.265, 8.158, 10.423], [4.772, 3.42, 9.954], [8.424, 8.751, 9.109], [2.315, 9.374, 6.923], [0.919, 1.433, 5.515], [1.854, 1.266, 8.199], [9.099, 2.905, 1.825], [7.9, 5.48, 9.479], [1.208, 7.222, 5.024], [2.241, 6.738, 7.768], [4.693, 6.645, 1.393], [9.667, 10.512, 10.429], [0.739, 4.271, 2.957], [4.65, 4.149, 7.433], [5.429, 10.411, 1.115], [1.867, 9.72, 4.159], [10.477, 6.433, 7.77], [6.865, 8.73, 2.264], [6.135, 2.548, 1.992], [2.127, 4.657, 0.285]], "Zr": [[3.776, 4.489, 5.584], [10.099, 1.046, 1.361], [7.574, 9.655, 0.425], [5.878, 10.626, 7.995], [1.19, 5.706, 9.357], [0.18, 6.177, 3.276], [8.216, 2.139, 6.853], [5.742, 1.609, 0.173], [2.574, 0.402, 5.625], [0.875, 7.935, 6.827], [2.594, 10.265, 8.879], [0.429, 2.68, 8.87], [4.336, 8.485, 0.464], [0.682, 3.326, 4.893], [3.734, 2.429, 8.053]]}}, "structure_relaxed_by_dft": {"cubic_cell_side_angstrom": 10.699, "positions_angstrom": {"Hf": [[2.274, 10.614, 2.308], [6.353, 4.066, 8.679], [4.102, 7.244, 8.094], [2.829, 7.804, 3.878], [4.024, 5.162, 0.091], [9.077, 9.488, 4.596], [2.015, 3.192, 1.759], [7.2, 7.213, 8.793], [0.189, 8.825, 0.196], [8.628, 4.385, 0.433], [4.511, 2.266, 3.339], [5.396, 5.304, 2.864], [9.235, 5.237, 6.68], [9.448, 10.153, 8.241], [6.207, 7.501, 5.595], [5.541, 9.833, 3.361], [8.001, 7.041, 2.288], [7.774, 1.91, 3.136]], "O": [[2.091, 3.785, 8.535], [0.411, 6.95, 10.503], [9.515, 5.761, 1.777], [6.191, 2.033, 7.792], [2.349, 9.641, 0.227], [5.41, 5.967, 9.048], [10.267, 4.293, 9.781], [5.377, 3.866, 4.319], [3.75, 0.45, 3.867], [3.742, 9.007, 2.39], [0.383, 9.954, 1.846], [7.027, 5.356, 1.495], [9.542, 1.432, 8.285], [5.928, 8.409, 7.493], [6.744, 6.475, 3.911], [4.046, 4.099, 1.846], [7.154, 9.19, 4.806], [4.21, 0.942, 9.512], [3.443, 1.596, 1.587], [7.616, 4.06, 7.109], [3.212, 6.867, 9.988], [9.004, 8.26, 0.955], [6.174, 0.954, 3.963], [4.238, 9.058, 9.107], [4.658, 8.605, 4.715], [2.725, 3.134, 3.783], [3.545, 2.349, 5.981], [1.614, 7.248, 2.402], [0.7, 2.063, 0.126], [9.376, 7.738, 3.693], [4.098, 0.285, 7.153], [9.18, 0.382, 3.482], [7.738, 6.722, 6.789], [7.291, 3.045, 10.232], [4.646, 6.419, 6.321], [7.881, 0.685, 1.429], [10.172, 3.43, 6.945], [9.912, 5.132, 4.862], [3.804, 5.991, 3.961], [7.788, 0.05, 7.003], [10.021, 9.293, 6.389], [1.003, 1.558, 2.614], [0.597, 9.274, 8.82], [1.788, 4.549, 5.795], [6.804, 0.255, 9.697], [8.532, 2.491, 4.915], [6.26, 8.119, 10.409], [4.753, 3.413, 9.932], [8.393, 8.735, 9.084], [2.366, 9.288, 6.934], [0.916, 1.413, 5.498], [1.845, 1.24, 8.126], [9.081, 2.911, 1.809], [7.886, 5.459, 9.429], [1.224, 7.18, 5.009], [2.229, 6.676, 7.733], [4.665, 6.624, 1.39], [9.642, 10.479, 10.407], [0.736, 4.272, 2.93], [4.641, 4.143, 7.409], [5.41, 10.384, 1.128], [1.853, 9.684, 4.165], [10.437, 6.414, 7.746], [6.839, 8.712, 2.257], [6.106, 2.577, 2.015], [2.108, 4.655, 0.286]], "Zr": [[3.754, 4.502, 5.569], [10.073, 1.041, 1.369], [7.552, 9.642, 0.424], [5.872, 10.598, 7.974], [1.175, 5.681, 9.321], [0.173, 6.173, 3.261], [8.213, 2.131, 6.82], [5.696, 1.621, 0.204], [2.569, 0.379, 5.631], [0.875, 7.902, 6.814], [2.599, 10.242, 8.885], [0.44, 2.658, 8.833], [4.34, 8.459, 0.476], [0.647, 3.304, 4.864], [3.732, 2.415, 8.014]]}}, "run_times": ["melt and quench on the learned potential PET-MAD-S 1.6, 6 runs (99 to 102 atoms): 3,356 to 9,513 s each on 4 vCPUs (AMD EPYC, Intel Xeon).", "r²SCAN+rVV10 relaxation in VASP, 6 runs (99 to 102 atoms): 248 to 521 s each on 16 vCPUs (AMD EPYC, Intel Xeon).", "r²SCAN response to a field in VASP, 4 runs (99 to 102 atoms): 916 to 1,454 s each on 16 vCPUs (Intel Xeon).", "r²SCAN+rVV10 force constants in VASP, 4 runs (99 to 102 atoms): 518 to 755 s each on 16 vCPUs (AMD EPYC, Intel Xeon).", "r²SCAN+rVV10 elastic constants in VASP, 6 runs (99 to 102 atoms): 840 to 8,031 s each on 16 vCPUs (AMD EPYC, Intel Xeon).", "HSE06 levels in VASP, 4 runs (99 to 102 atoms): 173 to 341 s each on 16 vCPUs (AMD EPYC, Intel Xeon).", "r²SCAN optical spectrum in VASP, 4 runs (99 to 102 atoms): 589 to 1,135 s each on 16 vCPUs (AMD EPYC, Intel Xeon)."]}